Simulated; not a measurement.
{"formula": "Rb3Tl2US6", "space_group": "C2/m", "property": "magnetic ground state among collinear orders", "method": {"name": "r²SCAN+rVV10", "program": "dft", "known_error": "On compounds of Ce, Yb and the actinides in our tests, it told rightly whether a magnet has a net moment or is an antiferromagnet in 29 of 41, and gave moments to 30 of 43 that have no magnetic order. Its competing phases and elements may have used any of our builds. Put on one zero, their energies agreed within 0.13 meV per atom in nine of ten, but about one magnetic run in fifty ended in another state."}, "notes": ["The moments are spins alone, and a site's is that within a sphere whose radius is about 0.4 of its atom's shortest bond.", "The values with spin–orbit coupling rest on a further run, with no atom moved and the spins started along c. All the others leave it out.", "A partly filled 5f shell has several states in r²SCAN, and a calculation can end in one that is up to 0.1 eV per atom above the lowest, with another gap and another ranking of the magnetic orders.", "The moments on uranium are the spins alone, without the orbital moment, which opposes the spin and is usually as large or larger. The real moments on uranium, and their order, may be quite different, or they may vanish."], "caution": "Some of these results are doubtful; see the notes after them.", "structure": {"cell": {"a": 7.384, "b": 12.66, "c": 7.751, "beta": 107.84}, "sites": [["Rb", "2a", 0, 0, 0], ["Rb", "4g", 0, 0.3169, 0], ["Tl", "4h", 0, 0.1634, 0.5], ["U", "2d", 0, 0.5, 0.5], ["S", "4i", 0.2825, 0, 0.7061], ["S", "8j", 0.2107, 0.3542, 0.6964]], "relaxed_in": "r²SCAN+rVV10", "starting_structure": "a calculated one from the Alexandria database"}, "values": {"magnetic_order": "ferromagnetic", "kind_of_order_is_decided_in_this_method": false, "net_moment_μB_per_formula_unit": 0.92, "magnetisation_T": 0.031, "site_moments_μB": {"Tl": 0.07, "U": 0.49}, "spin_polarisation_at_fermi_level_percent": -12, "with_spin_orbit": {"sizes_of_spin_moments_μB": {"U": 0.41}, "net_spin_moment_μB_per_formula_unit": 0.9}, "without_it_on_the_same_k_points": {"sizes_of_spin_moments_μB": {"U": 0.51}, "net_spin_moment_μB_per_formula_unit": 0.98}, "list_of_orders": [{"order": "spins opposed in none of the U–U pairs at 7.33 Å, none at 7.38 Å and all at 7.75 Å", "energy_meV_per_magnetic_atom": -0.4}, {"order": "parallel spins", "energy_meV_per_magnetic_atom": 0}, {"order": "spins opposed in half of the U–U pairs at 7.33 Å, none at 7.38 Å and all at 7.75 Å (0.4 μB on U)", "energy_meV_per_magnetic_atom": 12.2}, {"order": "spins opposed in all of the U–U pairs at 7.33 Å, none at 7.38 Å and all at 7.75 Å (0.2 μB on U)", "energy_meV_per_magnetic_atom": 21}]}, "ground_state": {"method": "r²SCAN+rVV10", "program": "dft", "energy_above_hull_meV_per_atom": 60}, "notes_on_the_results": {"notes": ["By their coarse meshes of k-points, the list's energies can be several meV off.", "The polarisation is averaged over about 0.1 eV, and is negative since it favours the minority spin.", "The magnetic order is undecided, since the lowest states are too close to rank with confidence. One of them has opposed spins and no net moment, and the values are for another. DFT often gives a metal weak moments that the real one lacks, so this one's may not be real.", "No state is clearly lower than this one, of those found from eight collinear starts. The list's distances and energies, per U, are from rougher runs with fewer k-points, on the structure relaxed from parallel spins. With the full k-points, and relaxed only where that promised a gain, the best other state lies 0.2 meV per U lower. That is so slight that parallel spins are shown by convention. The list leaves out further states, from +21 up.", "The majority spin has a gap of 0.74 eV, with the Fermi level within 0.05 eV of its lower edge. r²SCAN puts the filled 5f levels of uranium too high and the empty ones too low, which can close a gap, and then makes its magnetic order and spin polarisation unreliable.", "Spin–orbit coupling takes the ground state's density of states at the Fermi level from 0.24 to 0.31 per eV per atom."]}}